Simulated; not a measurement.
{"formula": "ZnMnTe2", "space_group": "P-4m2", "property": "band gap and magnetic moments under pressure", "method": {"name": "r²SCAN+rVV10, from cells of slightly less and more volume with the shape and atoms relaxed, at 0 K", "program": "dft", "known_error": "In our tests of r²SCAN on nine mostly stiff crystals without moments, the gap's dE/d ln V was on average 1.0 eV from the measured one and its dE/dP 7 meV per GPa, though a soft crystal's error per GPa can be many times that, and those tests say nothing of a magnet's slopes."}, "notes": ["The slopes leave out spin–orbit coupling, which can change them.", "The remaining notes are on the crystal's structure and ground state.", "Without a U, the gap in r²SCAN+rVV10 of a compound with moments on an open d shell can be several times too narrow.", "With spin–orbit coupling a gap in r²SCAN+rVV10 is usually too narrow, so it needn't be nearer the real one than the gap without.", "r²SCAN+rVV10 can choose the wrong magnetic order, or give one to a crystal that really has none."], "caution": "Some of these results are doubtful; see the notes after them.", "values": {"gap_slope_with_pressure_meV_per_GPa": -35.4, "gap_slope_with_log_volume_eV": 1.65, "least_direct_gap_slope_with_log_volume_eV": null, "log_moment_slope_with_log_volume": 0.21, "hydrostatic_bulk_modulus_GPa": 46.6}, "structure": {"cell": {"a": 4.34, "c": 6.246}, "sites": [["Zn", "1a", 0, 0, 0], ["Mn", "1c", 0.5, 0.5, 0.5], ["Te", "2g", 0, 0.5, 0.2419]], "relaxed_in": "r²SCAN+rVV10", "starting_structure": "a calculated one from the Materials Project"}, "ground_state": {"method": "r²SCAN+rVV10", "program": "dft", "energy_above_hull_meV_per_atom": 21, "band_gap_eV": 1.82, "band_gap_with_spin_orbit_eV": 1.63, "magnetic_order": "antiferromagnetic"}, "notes_on_the_results": {"notes": ["With 2% less and more volume (steps of 0.02 in ln V), and the shape and atoms relaxed, in the same magnetic order, the pressure changes by +0.97 and −0.89 GPa, which is a bulk modulus of 46.6 GPa. Each 1% of volume changes a by 0.37% and c by 0.26%.", "The r²SCAN+rVV10 gap changes by −34 meV when squeezed and by +32 meV when stretched, so dE/d ln V is 1.65 eV and dE/dP is −35.4 meV per GPa.", "The least direct gap changes by +7 meV when squeezed and by −15 meV when stretched. Those make no single slope. The squeezed side alone gives a dE/d ln V of −0.35 eV and the stretched side −0.75, and neither counts as a result.", "The integral of the spin density's size, which is 1.19 μB per atom, changes by −0.44% when squeezed and by +0.41% when stretched, so d ln m/d ln V is 0.21."]}, "run_times": {"this_property": ["r²SCAN+rVV10 relaxation in a fixed cell, 5 runs (8 atoms, 144 k-points, spin-polarised): from 10 s (2 steps) to 16 s (3 steps) on 16 vCPUs (AMD EPYC), summing to 59 s.", "r²SCAN+rVV10 single point with band energies, 3 runs (8 atoms, 144 k-points, bands at 31 k-points, spin-polarised): 11 to 13 s each on 16 vCPUs (AMD EPYC), summing to 36 s.", "Together these used 25 vCPU-minutes."]}}